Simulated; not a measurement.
{"formula": "CoPtIrO6", "space_group": "P-31c", "property": "magnetic ground state among collinear orders", "method": {"name": "r²SCAN+U (U = 2.3 eV on Co)", "program": "dft", "known_error": "On oxides and halides with a U in our tests, it told rightly whether a magnet has a net moment or is an antiferromagnet in 158 of 184, missed measured ordered moments by 0.3 μB on average, and gave an order to 10 of 11 that really have none. Its competing phases and elements may have used any of our builds. Put on one zero, their energies agreed within 0.13 meV per atom in nine of ten, but about one magnetic run in fifty ended in another state."}, "notes": ["The moments are spins alone, and a site's is that within a sphere whose radius is about 0.4 of its atom's shortest bond. That holds only a third to three quarters of a 4d or 5d ion's spin.", "The values with spin–orbit coupling rest on a further run, with no atom moved and the spins started along c. All the others leave it out.", "The polarisation is averaged over about 0.1 eV.", "The magnetic orders were compared without spin–orbit coupling, which is strong on Ir, and can change which is lowest."], "caution": "Some of these results are doubtful; see the notes after them.", "structure": {"cell": {"a": 5.111, "c": 8.663}, "sites": [["Co", "2b", 0, 0, 0], ["Pt", "2c", "1/3", "2/3", 0.25], ["Ir", "2d", "2/3", "1/3", 0.25], ["O", "12i", 0.008, 0.3535, 0.6286]], "relaxed_in": "r²SCAN+U (U = 2.3 eV on Co)", "starting_structure": "a calculated one from the Alexandria database"}, "values": {"magnetic_order": "ferrimagnetic", "kind_of_order_is_decided_in_this_method": true, "net_moment_μB_per_formula_unit": 0.0, "site_moments_μB": {"Co": 2.54, "Pt": -0.11, "Ir": -0.94, "O": -0.18}, "spin_polarisation_at_fermi_level_percent": 81, "whole_band_gap_of_the_insulating_spin_eV": 2.07, "with_spin_orbit": {"sizes_of_spin_moments_μB": {"Co": 2.54, "Ir": 0.85, "O": 0.16}, "net_spin_moment_μB_per_formula_unit": 0.28}, "without_it_on_the_same_k_points": {"sizes_of_spin_moments_μB": {"Co": 2.54, "Ir": 0.94, "O": 0.18}, "net_spin_moment_μB_per_formula_unit": 0.0}, "list_of_orders": [{"order": "the ground state's order (spins opposed in all of the Co–Ir pairs at 3.67 Å and none of the Ir–Ir pairs at 5.26 Å)", "energy_meV_per_magnetic_atom": -65}, {"order": "spins opposed in 2/3 of the Co–Ir pairs at 3.67 Å and 2/3 of the Ir–Ir pairs at 5.26 Å", "energy_meV_per_magnetic_atom": -56}, {"order": "spins opposed in half of the Co–Ir pairs at 3.67 Å and 2/3 of the Ir–Ir pairs at 5.26 Å", "energy_meV_per_magnetic_atom": -51}, {"order": "parallel spins", "energy_meV_per_magnetic_atom": 0}]}, "ground_state": {"method": "r²SCAN+U", "program": "dft", "energy_above_hull_meV_per_atom": 97}, "notes_on_the_results": {"notes": ["By their coarse meshes of k-points, the list's energies can be several meV off.", "Spins are opposed in all of the Co–Ir pairs at 3.66 Å and in none of the Co–Co pairs at 4.33 Å.", "This is the lowest state found from 24 collinear starts. The list's distances and energies, per Co or Ir atom, are from rougher runs with fewer k-points, on the structure relaxed from parallel spins. With the two compared states relaxed and with the full k-points, this state lies 69 meV per Co or Ir atom below parallel spins. The list leaves out further states, from −48 up.", "The Co and Ir ions lie on a symmetry axis and, by a rough count from the net moment, may have their d level partly filled, and no run started from a Jahn–Teller distortion that alternates from ion to ion. So r²SCAN+U could have missed a gap that needs such a distortion, or an order of the orbitals or charges.", "The electrons with a U may settle in several states, and this is the lowest that a search found in this cell.", "It is a half-metal, with its gap in the spin of the negative moments. The polarisation's average reaches an edge of that gap, so the polarisation isn't a half-metal's 100% in the other spin, and the crystal may only be near one.", "The crystal comes out as a metal with its U, which suits insulators: a U favours moments, and an order of charges or orbitals that would open a gap can be missed.", "Spin–orbit coupling takes the ground state's density of states at the Fermi level from 0.15 to 0.21 per eV per atom."]}}